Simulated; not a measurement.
{"formula": "FePd2Ag", "space_group": "R-3m", "property": "magnetic ground state among collinear orders", "method": {"name": "r²SCAN", "program": "dft", "known_error": "On metals of V to Ni other than oxides and halides in our tests, it told rightly whether a magnet has a net moment or is an antiferromagnet in 82 of 96, made strong magnets' net moments 14% too large on average, and gave moments to 13 of 22 that have no magnetic order. Its competing phases and elements may have used any of our builds. Put on one zero, their energies agreed within 0.13 meV per atom in nine of ten, but about one magnetic run in fifty ended in another state."}, "notes": ["The moments are spins alone, and a site's is that within a sphere whose radius is about 0.4 of its atom's shortest bond.", "Moments that are too large can reverse the polarisation's sign, as they do in iron.", "r²SCAN puts the magnetic metals Cr, Fe and Co too low in energy beside many of their compounds, so one that has been made can seem unstable, most of all where that element is among its competing phases.", "In our tests r²SCAN made most magnetic metals' net moments too large, a few by over half. A weak moment can be several times too large, and even a large one may not be real."], "caution": "Some of these results are doubtful; see the notes after them.", "structure": {"cell": {"a": 2.788, "c": 26.609}, "sites": [["Fe", "3a", 0, 0, 0], ["Pd", "6c", 0, 0, 0.2561], ["Ag", "3b", 0, 0, 0.5]], "relaxed_in": "r²SCAN", "starting_structure": "a calculated one from the Alexandria database"}, "values": {"magnetic_order": "ferromagnetic", "kind_of_order_is_decided_in_this_method": false, "net_moment_μB_per_formula_unit": 3.7, "magnetisation_T": 0.72, "site_moments_μB": {"Fe": 3.31, "Pd": 0.25}, "spin_polarisation_at_fermi_level_percent": -50, "list_of_orders": [{"order": "parallel spins", "energy_meV_per_magnetic_atom": 0}, {"order": "spins opposed in none of the Fe–Fe pairs at 2.79 Å and all at 9.02 Å", "energy_meV_per_magnetic_atom": 4.0}, {"order": "spins opposed in 1/3 of the Fe–Fe pairs at 2.79 Å and 1/6 at 9.02 Å", "energy_meV_per_magnetic_atom": 106}, {"order": "spins opposed in 1/3 of the Fe–Fe pairs at 2.79 Å and 5/6 at 9.02 Å", "energy_meV_per_magnetic_atom": 108}]}, "ground_state": {"method": "r²SCAN", "program": "dft", "energy_above_hull_meV_per_atom": 50}, "notes_on_the_results": {"notes": ["By their coarse meshes of k-points, the list's energies can be several meV off.", "The polarisation is averaged over about 0.1 eV, and is negative since it favours the minority spin.", "The magnetic order is undecided, since the lowest states are too close to rank with confidence. One of them has opposed spins and no net moment, and the values are for another.", "This is the lowest state found from eight collinear starts. The list's distances and energies, per Fe, are from rougher runs with fewer k-points, on the structure relaxed from parallel spins. With the two compared states relaxed and with the full k-points, the best other state lies 3.4 meV per Fe higher. The list leaves out further states, from +209 up."]}}